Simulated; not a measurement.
{"formula": "Ti2ON2", "space_group": "P1", "property": "refractive index and optical absorption", "method": {"name": "r²SCAN by independent particles, moved to HSE06's gap, without excitons, local fields, phonons or spin–orbit coupling", "program": "dft", "known_error": "In our tests on 54 crystals with direct gaps over 1.2 eV, it missed the refractive index measured below the gap by 3% on average, while Abbe numbers were about a quarter too high, and absorption near the edge was often only half the measured."}, "notes": ["The onsets share the error of HSE06's gap. In our tests on 25 oxides of early transition metals to which it gave 2 to 4 eV, HSE06 missed the measured gap, mostly an edge of absorption, by 0.4 eV on average, and was usually too wide.", "The remaining notes are on the crystal's structure and ground state.", "The gap in r²SCAN is typically 20 to 30% too narrow, by our tests."], "caution": "Some of these results are doubtful; see the notes after them.", "structure": {"cell": {"a": 8.154, "b": 8.168, "c": 8.165, "alpha": 109.5, "beta": 109.37, "gamma": 109.36}, "sites": [["Ti", "1a", 0, 0, 0], ["Ti", "1a", 0.0056, 0.5162, 0.4917], ["Ti", "1a", 0.0365, 0.2828, 0.8216], ["Ti", "1a", 0.2063, 0.2576, 0.5339], ["Ti", "1a", 0.2538, 0.0481, 0.7767], ["Ti", "1a", 0.2662, 0.5617, 0.311], ["Ti", "1a", 0.2936, 0.842, 0.0418], ["Ti", "1a", 0.452, 0.8022, 0.7549], ["Ti", "1a", 0.4885, 0.578, 0.0713], ["Ti", "1a", 0.5061, 0.0873, 0.5849], ["Ti", "1a", 0.5548, 0.3083, 0.3308], ["Ti", "1a", 0.7124, 0.7597, 0.5384], ["Ti", "1a", 0.7344, 0.0469, 0.2755], ["Ti", "1a", 0.7615, 0.5444, 0.7843], ["Ti", "1a", 0.7973, 0.3454, 0.0397], ["Ti", "1a", 0.97, 0.8103, 0.2512], ["O", "1a", 0.0169, 0.2776, 0.0603], ["O", "1a", 0.2433, 0.5927, 0.0566], ["O", "1a", 0.2844, 0.0965, 0.0655], ["O", "1a", 0.4779, 0.3268, 0.5606], ["O", "1a", 0.7028, 0.5421, 0.0168], ["O", "1a", 0.714, 0.7852, 0.7992], ["O", "1a", 0.7634, 0.8226, 0.3374], ["O", "1a", 0.9756, 0.2769, 0.5618], ["N", "1a", 0.0228, 0.7723, 0.0211], ["N", "1a", 0.0257, 0.5976, 0.2978], ["N", "1a", 0.2022, 0.7776, 0.7506], ["N", "1a", 0.2122, 0.0001, 0.5129], ["N", "1a", 0.2598, 0.5072, 0.5222], ["N", "1a", 0.2997, 0.3275, 0.8286], ["N", "1a", 0.4763, 0.4984, 0.2737], ["N", "1a", 0.4891, 0.8248, 0.5161], ["N", "1a", 0.5156, 0.0425, 0.3258], ["N", "1a", 0.5268, 0.0944, 0.8419], ["N", "1a", 0.5271, 0.8128, 0.0147], ["N", "1a", 0.7419, 0.2751, 0.2396], ["N", "1a", 0.7944, 0.3191, 0.7808], ["N", "1a", 0.7976, 0.5584, 0.5655], ["N", "1a", 0.9727, 0.0123, 0.7395], ["N", "1a", 0.9886, 0.0617, 0.2469]], "relaxed_in": "r²SCAN", "starting_structure": "a calculated one from the Materials Project"}, "values": {"refractive_index_at_long_wavelengths": 2.99, "electronic_permittivity": 8.95, "refractive_index_at_589_nm": 3.33, "refractive_index_at_589_nm_by_polarisation": {"at 11° from a": 3.26, "at 33° from c": 3.32, "at 64° from b": 3.4}, "birefringence_at_long_wavelengths": 0.078, "birefringence_at_589_nm": 0.135, "abbe_number": null, "onset_of_direct_absorption_at_1_per_μm_eV": 2.39, "onset_above_band_gap_eV": 0.34, "onset_of_direct_absorption_at_10_per_μm_eV": 2.98, "direct_absorption_at_589_nm_per_μm": 0.16, "efficiency_of_an_ideal_solar_cell_0.5_μm_thick_by_direct_absorption_percent": 13.8}, "ground_state": {"method": "r²SCAN", "program": "dft", "energy_above_hull_meV_per_atom": 62, "magnetic_order": "none"}, "notes_on_the_results": {"notes": ["Every transition is moved up by 0.75 eV, which makes the least direct gap 2.09 eV, as in HSE06. The band gap in HSE06 is 2.04 eV, and without phonons nothing is absorbed between the two.", "The transition across r²SCAN's least direct gap, at Γ, is weak: its Kane energy 2|p|²/m is 0.08 eV, as a mean over polarisations. The first transition at that point whose mean Kane energy is 1 eV or more lies 0.95 eV higher.", "Some polarisation reaches 1 per μm at 2.16 eV, and at 2.67 eV all of them do, a spread of 0.50 eV. The first polarisation lies at 59° from a and the last at 28° from b, 88° apart.", "Up to 9 eV, the mean ε₂, smoothed by 0.1 eV, has peaks of 12 at 4.4 eV and 9.0 at 7.7 eV.", "Light of 589 nm lies above the direct gap, so the index there is the real part of a complex one, which we haven't tested and which can change fast with the wavelength. The mean index rises by 0.3210 from 656 to 486 nm, for an Abbe number of 7.3, which doesn't count, since the crystal absorbs at or near those wavelengths.", "Sunlight (AM1.5G) offers 13.7 mA/cm² above the band gap of 2.04 eV, of which a film 500 nm thick on a mirror, with no reflection at its front, absorbs 8.6 by direct transitions. With only the radiative loss of a perfect absorber with that gap, a film's efficiency would be 13.8%."]}, "run_times": {"this_property": ["HSE06 single point with band energies (40 atoms, 48 k-points, bands at 5 k-points): 90 s on 32 vCPUs (AMD EPYC).", "r²SCAN single point with independent-particle optics (40 atoms, 48 k-points, 340 bands, k·p interpolation between the k-points): 1.8 min on 16 vCPUs (AMD EPYC).", "r²SCAN single point with independent-particle optics (40 atoms, 48 k-points, 1 k-point for the optics, 129 empty bands): 57 s on 16 vCPUs (AMD EPYC).", "Together these used 91 vCPU-minutes."]}}